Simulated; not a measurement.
{"formula": "ZnO", "crystal": "ZnO", "space_group": "P6_3mc", "property": "how much a point defect lowers the lattice thermal conductivity", "of": {"defect": "As on O's site", "site": "2b (0.3333, 0.6667, 0.3793)", "charge": -1, "unpaired_electrons": 0, "guest's_distance_from_that_site_in_r²SCAN_Å": 0.04, "masses_amu": {"As": 74.9, "O": 16.0}, "1e20_per_cm3_as_percent_of_the_atoms": 0.12}, "series": ["Defects on O's site in ZnO, at a charge of −1, as scatterers of heat", "As on O's site in ZnO, at each charge, as a scatterer of heat", "As on O's site in different crystals, at a charge of −1, as a scatterer of heat"], "method": {"programs": "VASP 6.6.1 for the forces, phono3py 4.13 for three-phonon scattering and the Boltzmann equation, FourPhonon 1.3 for four-phonon scattering, and our own scripts for the sum over the three lowest branches, isotope scattering (by Tamura's formula), relaxations, force constants and T-matrix", "steps": ["The defect's spin and starting structure were taken from a separate search of ours in VASP, among several structures. By that search's energies in r²SCAN, set against HSE06's band edges, this is its stable charge for Fermi levels from 2 to 2.54 eV above the valence-band top, in a gap of 2.54 eV.", "It was relaxed in r²SCAN in supercells of 72 and 192 sites, and from r²SCAN's structure in HSE06 and in PBEsol in 72, each at that method's own lattice constants, in a uniform background charge. Since one k-point can distort a defect in the small supercell, r²SCAN relaxed it there with 3 symmetric ones, and the force that one alone then leaves was taken out of the other two methods' relaxations. Its distances and stretching constants are given for the large supercell in r²SCAN, and for the small one in the other two.", "In each of those, force constants were calculated for the guest and its first neighbours, and for any far-moved or spin-bearing atoms and their neighbours, by moves of ±0.02 Å, with symmetry used for equivalent atoms. In r²SCAN's small supercell that was done for the nearest 18 atoms, out to about the second neighbours, and every method takes the outer ones' part from there. HSE06 and PBEsol take the change from the small supercell to the large one from r²SCAN. Further out, to about 9 Å, the change in the force constants comes from the defect's strain and the pure crystal's third-order constants.", "Each phonon's rate of scattering is the T-matrix's, which holds to all orders for one defect in an endless crystal (after Mingo and others, 2010). It's averaged over the defect's orientations, multiplied by the concentration, and added to the phonon's other rates. A rate that is given for a frequency is a weighted mean over the phonons within about 12% of it, each scaled to it as the fourth power (or within about 20% and as the square, for the pure crystal's). So near a sharp resonance it can be far from the rate at that very frequency. Mass and bonds interfere, so their separate parts don't add up to the whole. A resonance here is a frequency at which one scattering channel's phase shift rises through an odd multiple of π/2, where that channel scatters as strongly as it can. It may be sharp or very broad, and is counted only if the shift goes on by at least 0.1π before it falls back. The shifts are found with the crystal's spectrum smoothed over about 0.2% of its highest frequency, so a resonance that needs a sharper feature of that spectrum, such as a flat band's edge, isn't counted. In 200 tests on coarser grids of frequencies and wavevectors, 96% gave the same result within 3%. In the others the lowest resonance moved by up to 60%, or was found on only one grid.", "The pure crystal was relaxed in each method, at 0 K and with no thermal expansion. HSE06's was relaxed in r²SCAN with the hybrid's change in the forces and stress added, as found in a supercell of 72 atoms.", "Its harmonic force constants come from moving each atom by ±0.02 Å, in r²SCAN in a supercell of 192 atoms. HSE06's and PBEsol's are those, plus the method's own difference from r²SCAN in 72 atoms. Each supercell has one k-point, away from Γ, and a cutoff of 420 eV. The dipoles' long-range part has VASP's Born charges in PBEsol, and the electronic permittivity in r²SCAN from our DFT code. It's multiplied by 1.09 in HSE06 and 0.88 in PBEsol, as fitted to their distant force constants.", "Its third- and fourth-order constants were fitted to the forces in small, randomly shaken supercells, in r²SCAN and in PBEsol. HSE06 has no fit of its own. It takes r²SCAN's, with the third order multiplied by 0.94, the ratio of the two methods' cubic forces in one shaken supercell.", "The conductivity is the lattice's alone, with three-phonon, four-phonon and natural isotope scattering, and is a mean over directions unless one is named. Relaxation times were summed over a mesh of 10,625 wavevectors, except in the three lowest branches, which our own script summed over 6,000 distinct ones that crowd towards Γ. There the three- and four-phonon rates are interpolated, with the three-phonon ones near Γ calculated on meshes two and four times as fine. For longer waves than were calculated, both are taken to fall as the square of the frequency. What the full solution of the Boltzmann equation adds to the relaxation times' result was taken from a mesh of 2,025 wavevectors, and the tunnelling between branches was added."], "known_error": "This method missed our pass mark against measurements at 300 K. For 11 impurities that give few free carriers, r²SCAN's added thermal resistivity is typically off by a factor of 1.6, either way, where the mark was 1.5. The worst three are off by 2.5 to 3, and the conductivity itself typically by 22%. Of 21 pairs of their samples that differ clearly, 15 are in the right order. A twelfth impurity gave no result. No oxide is in that check. It's much worse for dopants that give free carriers. For five in Si, 3C-SiC and GaN, the measured added resistivity is typically four times r²SCAN's, and can be far more, probably because the carriers' own scattering is left out. So these values aren't those of a crystal with that many free carriers. The change in the force constants is cut off beyond the nearest atoms, in every method alike. Against r²SCAN's own forces for a frozen sound wave, on ten dopants, that put the bonds' part of the scattering off by about 10% in the middle of the acoustic band, and by a typical factor of 1.5 (2.7 at worst) at the lowest frequencies tested, either way. Against published calculations of 12 defects, r²SCAN's added resistivity is within 40% for nine. For three shallow dopants it's about two to four times smaller than theirs, which we haven't explained."}, "results": {"r²SCAN": {"mean_conductivity_at_300_K_without_free_carriers_W_per_m_K": {"pure": 45.6, "1e17 per cm³": 45.5, "1e18 per cm³": 44.9, "1e19 per cm³": 40.3, "1e20 per cm³": 25.9, "1e21 per cm³": 10.4}, "defects_per_cm3_that_lower_it_by": {"a tenth": 8.3e+18, "half": 1.5e+20}, "with_1e20_defects_per_cm3": {"fall_at_300_K_percent": 43, "added_thermal_resistivity_at_300_K_m_K_per_kW": 17, "conductivity_at_300_K_with_part_of_the_scattering_W_per_m_K": {"the change of mass alone": 39.8, "the change of the bonds alone": 29.7}, "other_conductivities_W_per_m_K": {"across c, at 300 K": {"pure": 44.1, "with_defects": 24.7}, "along c, at 300 K": {"pure": 48.6, "with_defects": 28.3}, "at 200 K": {"pure": 77.9, "with_defects": 36.1}, "at 400 K": {"pure": 31.5, "with_defects": 20.2}, "at 600 K": {"pure": 18.9, "with_defects": 13.8}, "with boundaries that limit free paths to 20 nm, at 300 K": {"pure": 11.0, "with_defects": 8.76}, "with boundaries that limit free paths to 100 nm, at 300 K": {"pure": 22.2, "with_defects": 14.7}, "with boundaries that limit free paths to 1000 nm, at 300 K": {"pure": 36.3, "with_defects": 20.7}}, "below_which_half_of_the_heat_is_carried_by_relaxation_times_at_300_K": {"frequency_THz": {"pure": 2.4}, "free_path_nm": {"pure": 98}}, "mean_scattering_rates_of_phonons_at_300_K_per_ns": {"1.5 THz": {"by_the_defects": 20, "by_their_mass_alone": 0.85, "by_their_bonds_alone": 6.6, "in_the_pure_crystal": 14}, "2 THz": {"by_the_defects": 140, "by_their_mass_alone": 3.4, "by_their_bonds_alone": 38, "in_the_pure_crystal": 22}, "3 THz": {"by_the_defects": 59, "by_their_mass_alone": 15, "by_their_bonds_alone": 58, "in_the_pure_crystal": 72}, "4 THz": {"by_the_defects": 66, "by_their_mass_alone": 8.8, "by_their_bonds_alone": 61, "in_the_pure_crystal": 120}}}, "lowest_resonance": {"frequency_THz": 2.1}, "the_guest's_neighbours": [{"to": "3 Zn", "distance_Å": 2.27, "stretching_constant_eV_per_Å2": 9.5}, {"to": "1 Zn", "distance_Å": 2.29, "stretching_constant_eV_per_Å2": 8.8}], "O's_neighbours_in_the_pure_crystal": [{"to": "3 Zn", "distance_Å": 1.97, "stretching_constant_eV_per_Å2": 6.0}, {"to": "1 Zn", "distance_Å": 1.98, "stretching_constant_eV_per_Å2": 5.6}], "principal_stiffnesses_against_moving_that_atom_alone_eV_per_Å2": {"As": [15.5, 15.6, 15.6], "O in the pure crystal": [12.5, 13.2, 13.2]}}, "HSE06": {"mean_conductivity_at_300_K_without_free_carriers_W_per_m_K": {"pure": 51.5, "1e17 per cm³": 51.5, "1e18 per cm³": 50.6, "1e19 per cm³": 45.0, "1e20 per cm³": 28.8, "1e21 per cm³": 11.8}, "defects_per_cm3_that_lower_it_by": {"a tenth": 7.3e+18, "half": 1.4e+20}, "with_1e20_defects_per_cm3": {"fall_at_300_K_percent": 44, "added_thermal_resistivity_at_300_K_m_K_per_kW": 15, "conductivity_at_300_K_with_part_of_the_scattering_W_per_m_K": {"the change of mass alone": 44.8, "the change of the bonds alone": 33.2}, "other_conductivities_W_per_m_K": {"across c, at 300 K": {"pure": 50.4, "with_defects": 27.9}, "along c, at 300 K": {"pure": 53.7, "with_defects": 30.5}, "at 200 K": {"pure": 88.8, "with_defects": 40.7}, "at 400 K": {"pure": 35.4, "with_defects": 22.2}, "at 600 K": {"pure": 21.1, "with_defects": 15.2}, "with boundaries that limit free paths to 20 nm, at 300 K": {"pure": 11.0, "with_defects": 8.74}, "with boundaries that limit free paths to 100 nm, at 300 K": {"pure": 22.6, "with_defects": 14.9}, "with boundaries that limit free paths to 1000 nm, at 300 K": {"pure": 39.1, "with_defects": 21.7}}, "below_which_half_of_the_heat_is_carried_by_relaxation_times_at_300_K": {"frequency_THz": {"pure": 2.3}, "free_path_nm": {"pure": 140}}, "mean_scattering_rates_of_phonons_at_300_K_per_ns": {"1.5 THz": {"by_the_defects": 15, "by_their_mass_alone": 0.72, "by_their_bonds_alone": 5.4, "in_the_pure_crystal": 11}, "2 THz": {"by_the_defects": 140, "by_their_mass_alone": 2.7, "by_their_bonds_alone": 31, "in_the_pure_crystal": 18}, "3 THz": {"by_the_defects": 58, "by_their_mass_alone": 17, "by_their_bonds_alone": 63, "in_the_pure_crystal": 66}, "4 THz": {"by_the_defects": 69, "by_their_mass_alone": 9.7, "by_their_bonds_alone": 64, "in_the_pure_crystal": 130}}}, "lowest_resonance": {"frequency_THz": 2.1}, "the_guest's_neighbours": [{"to": "3 Zn", "distance_Å": 2.27, "stretching_constant_eV_per_Å2": 10.2}, {"to": "1 Zn", "distance_Å": 2.29, "stretching_constant_eV_per_Å2": 9.0}], "O's_neighbours_in_the_pure_crystal": [{"to": "3 Zn", "distance_Å": 1.98, "stretching_constant_eV_per_Å2": 5.6}, {"to": "1 Zn", "distance_Å": 1.99, "stretching_constant_eV_per_Å2": 5.2}], "principal_stiffnesses_against_moving_that_atom_alone_eV_per_Å2": {"As": [15.4, 15.6, 15.6], "O in the pure crystal": [12.5, 13.2, 13.2]}}, "PBEsol": {"mean_conductivity_at_300_K_without_free_carriers_W_per_m_K": {"pure": 44.0, "1e17 per cm³": 43.9, "1e18 per cm³": 43.2, "1e19 per cm³": 38.3, "1e20 per cm³": 24.4, "1e21 per cm³": 9.9}, "defects_per_cm3_that_lower_it_by": {"a tenth": 7.2e+18, "half": 1.4e+20}, "with_1e20_defects_per_cm3": {"fall_at_300_K_percent": 45, "added_thermal_resistivity_at_300_K_m_K_per_kW": 18, "conductivity_at_300_K_with_part_of_the_scattering_W_per_m_K": {"the change of mass alone": 38.4, "the change of the bonds alone": 27.5}, "other_conductivities_W_per_m_K": {"across c, at 300 K": {"pure": 42.8, "with_defects": 23.4}, "along c, at 300 K": {"pure": 46.3, "with_defects": 26.4}, "at 200 K": {"pure": 75.2, "with_defects": 33.9}, "at 400 K": {"pure": 30.4, "with_defects": 19.0}, "at 600 K": {"pure": 17.9, "with_defects": 12.9}, "with boundaries that limit free paths to 20 nm, at 300 K": {"pure": 10.4, "with_defects": 8.13}, "with boundaries that limit free paths to 100 nm, at 300 K": {"pure": 20.8, "with_defects": 13.6}, "with boundaries that limit free paths to 1000 nm, at 300 K": {"pure": 34.5, "with_defects": 19.3}}, "below_which_half_of_the_heat_is_carried_by_relaxation_times_at_300_K": {"frequency_THz": {"pure": 2.2}, "free_path_nm": {"pure": 110}}, "mean_scattering_rates_of_phonons_at_300_K_per_ns": {"1.5 THz": {"by_the_defects": 33, "by_their_mass_alone": 0.92, "by_their_bonds_alone": 9.6, "in_the_pure_crystal": 13}, "2 THz": {"by_the_defects": 140, "by_their_mass_alone": 3.8, "by_their_bonds_alone": 63, "in_the_pure_crystal": 22}, "3 THz": {"by_the_defects": 64, "by_their_mass_alone": 13, "by_their_bonds_alone": 63, "in_the_pure_crystal": 77}, "4 THz": {"by_the_defects": 69, "by_their_mass_alone": 7.5, "by_their_bonds_alone": 65, "in_the_pure_crystal": 120}}}, "lowest_resonance": {"frequency_THz": 1.9}, "the_guest's_neighbours": [{"to": "3 Zn", "distance_Å": 2.27, "stretching_constant_eV_per_Å2": 9.7}, {"to": "1 Zn", "distance_Å": 2.29, "stretching_constant_eV_per_Å2": 8.7}], "O's_neighbours_in_the_pure_crystal": [{"to": "4 Zn", "distance_Å": 1.97, "stretching_constant_eV_per_Å2": 5.6}], "principal_stiffnesses_against_moving_that_atom_alone_eV_per_Å2": {"As": [14.4, 14.4, 14.6], "O in the pure crystal": [12.1, 12.6, 12.6]}}}, "agreement": "At 300 K, 1e20 of these defects per cm³ lower the mean conductivity by 43% in r²SCAN, 44% in HSE06 and 45% in PBEsol. So the methods agree closely on the added resistivity, whose largest value is 1.19 times the smallest. Beside that of the O that it replaces, the guest's mean stiffness is 20% higher in r²SCAN, 20% higher in HSE06 and 17% higher in PBEsol. In every method the change of the bonds alone scatters more than that of mass. The lowest resonance is at 2.1 THz in r²SCAN, 2.1 THz in HSE06 and 1.9 THz in PBEsol.", "structure": {"host": {"cell_in_Å": {"r²SCAN": {"a": 3.241, "c": 5.22}, "HSE06": {"a": 3.255, "c": 5.244}, "PBEsol": {"a": 3.236, "c": 5.225}}, "sites_in_r²SCAN": [["Zn", "2b", 0.3333, 0.6667, -0.0003], ["O", "2b", 0.3333, 0.6667, 0.3793]], "starting_structure": "a measured one from the Crystallography Open Database"}, "the_guest's_place_in_r²SCAN_as_fractions_of_the_cell": [0.331, 0.665, 0.371], "nearby_atoms_in_r²SCAN_in_Å_from_the_guest_with_x_along_a_and_y_in_the_plane_of_a_and_b": [["As", 0.0, 0.0, 0.0], ["Zn", -1.85, -1.07, 0.78], ["Zn", 1.86, -1.06, 0.78], ["Zn", 0.01, 2.14, 0.78], ["Zn", 0.0, 0.01, -2.29], ["Zn", 0.0, 0.0, 3.12], ["O", 1.69, -0.97, -2.74], ["O", -1.67, 2.92, 0.04], ["O", 1.69, -2.9, 0.04], ["O", -1.68, -0.97, -2.74], ["O", -1.69, -2.91, 0.04], ["O", 0.01, 1.95, -2.75], ["O", 3.37, 0.0, 0.04], ["O", 1.68, 2.92, 0.04], ["O", -3.37, -0.01, 0.04], ["O", 0.01, 1.97, 2.77], ["O", -1.7, -0.98, 2.77], ["O", 1.71, -0.98, 2.77]]}, "notes": {"on all the methods": ["These values are for this defect alone, spread at random, with no clusters or precipitates. The higher concentrations may be far more than the crystal can dissolve.", "A charged defect comes with free carriers or with other defects that balance its charge, and their own scattering is left out, as is any heat that carriers conduct. For a shallow dopant, the free carriers can scatter more than the dopant does.", "The charge's pull on the ions is included only within the supercell. In 16 tests in r²SCAN, carrying it on to 11 Å by Coulomb's law typically raised the added resistivity by about 10% (from −4 to +21%), so it's probably a little low here, unless other charges screen that pull. The rates at the lowest frequencies typically rose by half, and at most nearly threefold, while some others fell. In 56 more tests it moved the lowest resonance by over 10% in about a tenth, and at most by a factor of two.", "Spin–orbit coupling is left out.", "In r²SCAN, the added resistivity at 1e20 per cm³ changes by 4.2% without the finest mesh of wavevectors, by relaxation times, and by 8.5% if the second neighbours' own force constants come from the strain alone.", "The pure crystal's own force constants and scattering rates were calculated once beforehand, in 715 core-hours, which the runs below leave out.", "VASP prints its BRMIX warning once in a charged cell's first, rough run, since that starts from neutral atoms' density. That one is harmless."]}, "run_times": ["r²SCAN relaxation in VASP, 4 runs (72 to 192 atoms): 315 to 3,410 s each on 32 vCPUs (AMD EPYC, Intel Xeon).", "r²SCAN relaxation in VASP (72 atoms): 160 s on 16 vCPUs (Intel Xeon).", "r²SCAN force constants in VASP, 2 runs (72 atoms): 2,042 to 2,768 s each on 16 vCPUs (AMD EPYC).", "the change in the force constants, and the supercell's stability, 8 runs: 1 to 3 s each on 4 vCPUs (AMD EPYC, Intel Xeon).", "r²SCAN force constants in VASP, 4 runs (192 atoms): 3,015 to 4,346 s each on 32 vCPUs (AMD EPYC, Intel Xeon).", "the T-matrix, and the Boltzmann equation in phono3py, 3 runs: 176 to 672 s each on 16 vCPUs (AMD EPYC, Intel Xeon).", "the scattering's phase shifts, for any resonances, 3 runs: 71 to 74 s each on 16 vCPUs (AMD EPYC, Intel Xeon).", "HSE06 relaxation in VASP (72 atoms): 602 s on 32 vCPUs (Intel Xeon).", "HSE06 force constants in VASP, 4 runs (72 atoms): 1,040 to 1,856 s each on 32 vCPUs (AMD EPYC).", "PBEsol relaxation in VASP (72 atoms): 200 s on 16 vCPUs (AMD EPYC).", "PBEsol force constants in VASP (72 atoms): 1,298 s on 16 vCPUs (AMD EPYC)."]}